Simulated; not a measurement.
{"formula": "C32H20B2F20P2", "space_group": "P-1", "property": "relaxed structure and formation energy", "method": {"name": "r²SCAN+rVV10", "program": "dft", "known_error": "On molecular and organic crystals with hydrogen in our tests, none with a Hubbard U, it put 14 formation energies 0.1 eV per atom below their measured enthalpies, and made volumes 5% too small, on average. Its competing phases and elements may have used any of our builds. Put on one zero, their energies agreed within 0.13 meV per atom in nine of ten, but about one magnetic run in fifty ended in another state."}, "notes": ["The hull is built from a list of measured and predicted phases of these elements, in the same method. Most of those were relaxed by a learned potential and then loosely by DFT, which in a few left the potential's cell as it was.", "The formation energy leaves out zero-point energy, which matters with so much hydrogen.", "The cohesive energy is relative to free atoms, and not to free molecules.", "An organic compound can lie far above the hull and still keep, since its bonds change only over high barriers.", "The groups are judged by their atoms' distances, and leave out bonds to metals.", "A label such as C1 counts that element's sites, in the structure's order.", "Our list of phases has no other structure of this formula, so none was compared.", "In a crystal of molecules, the gap in r²SCAN+rVV10 was typically 35 to 45% narrower than by G₀W₀ in our tests."], "caution": "Some of these results are doubtful; see the notes after them.", "structure": {"cell": {"a": 9.456, "b": 9.448, "c": 10.242, "alpha": 67.7, "beta": 84.52, "gamma": 67}, "sites": [["C", "2i", 0.0448, 0.387, 0.2908], ["C", "2i", 0.0747, 0.49, 0.1628], ["C", "2i", 0.1252, 0.9824, 0.7776], ["C", "2i", 0.1367, 0.2199, 0.3572], ["C", "2i", 0.1538, 0.0828, 0.6463], ["C", "2i", 0.1812, 0.9621, 0.9061], ["C", "2i", 0.2167, 0.6561, 0.3449], ["C", "2i", 0.2344, 0.8076, 0.3506], ["C", "2i", 0.2442, 0.1657, 0.6559], ["C", "2i", 0.2084, 0.4292, 0.0991], ["C", "2i", 0.2713, 0.0464, 0.9089], ["C", "2i", 0.2721, 0.699, 0.6461], ["C", "2i", 0.2732, 0.168, 0.2922], ["C", "2i", 0.3023, 0.1498, 0.7823], ["C", "2i", 0.3101, 0.2672, 0.1659], ["C", "2i", 0.4242, 0.7171, 0.6538], ["H", "2i", 0.0967, 0.6775, 0.3284], ["H", "2i", 0.1943, 0.9127, 0.2512], ["H", "2i", 0.2149, 0.6896, 0.7442], ["H", "2i", 0.264, 0.5473, 0.4412], ["H", "2i", 0.279, 0.6269, 0.2572], ["H", "2i", 0.2944, 0.5843, 0.6309], ["H", "2i", 0.3558, 0.7807, 0.3674], ["H", "2i", 0.4083, 0.8341, 0.6617], ["H", "2i", 0.4905, 0.7082, 0.5623], ["H", "2i", 0.4932, 0.6166, 0.7476], ["B", "2i", 0.0904, 0.0976, 0.498], ["P", "2i", 0.1378, 0.8663, 0.498], ["F", "2i", -0.0216, 0.648, 0.1027], ["F", "2i", 0.0377, 0.896, 0.7849], ["F", "2i", 0.0773, 0.5399, 0.6456], ["F", "2i", 0.1482, 0.8633, 0.0272], ["F", "2i", 0.2815, 0.2687, 0.5395], ["F", "2i", 0.2419, 0.5265, 0.9778], ["F", "2i", 0.3256, 0.0287, 1.0315], ["F", "2i", 0.3868, 0.2345, 0.7824], ["F", "2i", 0.3822, 0.016, 0.3562], ["F", "2i", 0.4435, 0.211, 0.1095]], "relaxed_in": "r²SCAN+rVV10", "before_relaxation": {"source": "a measured one from the Crystallography Open Database", "space_group": "P-1", "cell": {"a": 9.699, "b": 9.703, "c": 10.404, "alpha": 67.07, "beta": 80.77, "gamma": 67.85}, "sites": [["C", "2i", 0.0563, 0.377, 0.2808], ["C", "2i", 0.0956, 0.4762, 0.1568], ["C", "2i", 0.1227, 0.9954, 0.7639], ["C", "2i", 0.1399, 0.218, 0.3462], ["C", "2i", 0.1473, 0.0942, 0.6311], ["C", "2i", 0.1757, 0.9812, 0.8847], ["C", "2i", 0.2181, 0.6694, 0.3388], ["C", "2i", 0.2266, 0.8225, 0.3411], ["C", "2i", 0.2292, 0.1847, 0.6318], ["C", "2i", 0.2287, 0.4205, 0.0942], ["C", "2i", 0.2578, 0.0731, 0.8776], ["C", "2i", 0.2627, 0.7157, 0.6312], ["C", "2i", 0.2763, 0.1719, 0.2811], ["C", "2i", 0.2839, 0.1747, 0.7507], ["C", "2i", 0.3213, 0.268, 0.1577], ["C", "2i", 0.4117, 0.7348, 0.629], ["H", "2i", 0.1157, 0.6801, 0.3379], ["H", "2i", 0.1817, 0.91, 0.257], ["H", "2i", 0.2146, 0.7123, 0.7211], ["H", "2i", 0.2648, 0.5814, 0.4203], ["H", "2i", 0.2685, 0.6506, 0.2567], ["H", "2i", 0.281, 0.614, 0.6231], ["H", "2i", 0.3304, 0.8113, 0.3396], ["H", "2i", 0.3955, 0.8338, 0.6394], ["H", "2i", 0.4623, 0.7347, 0.5418], ["H", "2i", 0.4713, 0.648, 0.7043], ["B", "2i", 0.0885, 0.0997, 0.4898], ["P", "2i", 0.1337, 0.8735, 0.4935], ["F", "2i", 0.0051, 0.6276, 0.0987], ["F", "2i", 0.0417, 0.9017, 0.7809], ["F", "2i", 0.0678, 0.5541, 0.6553], ["F", "2i", 0.1489, 0.8794, 0.0088], ["F", "2i", 0.2603, 0.2907, 0.5127], ["F", "2i", 0.27, 0.5157, 0.9737], ["F", "2i", 0.31, 0.061, 0.9948], ["F", "2i", 0.3636, 0.2661, 0.7409], ["F", "2i", 0.3788, 0.0267, 0.343], ["F", "2i", 0.4559, 0.2136, 0.1014]]}}, "values": {"formation_energy_eV_per_atom": -0.563, "energy_above_hull_meV_per_atom": 445, "cohesive_energy_eV_per_atom": 4.92, "band_gap_eV": 4.11, "gap_is_direct": false, "least_direct_gap_eV": 4.17, "density_g_per_cm3": 1.85, "volume_Å3_per_atom": 10.23, "magnetic_order": "none", "covalent_groups_of_non_metals_per_formula_unit": {"C32H20B2F20P2": 1}, "dimensions_of_bonding": 0, "is_polar": false, "nearest_neighbours_Å": {"C–H": 1.08, "C–F": 1.33, "C–C": 1.38, "C–B": 1.62, "C–P": 1.84}, "neighbours": {"C1, C2, C3, C6, C9, C10, C11, C13, C14 and C15": "1 F at 1.33 to 1.35 Å and 2 C at 1.38 to 1.40 Å", "C4 and C5": "2 C at 1.39 to 1.40 Å (113 to 114° apart) and 1 B at 1.62 Å", "C7 and C16": "3 H at 1.09 Å and 1 C at 1.53 Å", "C8 and C12": "2 H at 1.08 to 1.09 Å (106° apart), 1 C at 1.53 Å and 1 P at 1.84 Å (C–C–P 113 to 114°)", "H1, H2, H3, H4, H5, H6, H7, H8, H9 and H10": "1 C at 1.08 to 1.09 Å", "B": "2 C at 1.62 Å (115° apart) and 2 P at 2.05 Å", "P": "2 C at 1.84 Å (99° apart) and 2 B at 2.05 Å", "F1, F2, F3, F4, F5, F6, F7, F8, F9 and F10": "1 C at 1.33 to 1.35 Å"}, "lowest_mixture_of_other_formulas": [{"formula": "C", "share_of_atoms": 0.368}, {"formula": "CH4", "space_group": "I-43m", "share_of_atoms": 0.263, "formation_energy_eV_per_atom": -0.258, "structure_is_from": "the Materials Project"}, {"formula": "PF5", "space_group": "P6_3/mmc", "share_of_atoms": 0.158, "formation_energy_eV_per_atom": -2.827, "structure_is_from": "the Materials Project"}, {"formula": "BF3", "space_group": "P2_1/c", "share_of_atoms": 0.105, "formation_energy_eV_per_atom": -3.015, "structure_is_from": "the Materials Project"}, {"formula": "HF", "space_group": "Cmc2_1", "share_of_atoms": 0.105, "formation_energy_eV_per_atom": -1.678, "structure_is_from": "our own calculations"}], "energy_above_that_mixture_meV_per_atom": 445}, "measured": ["Measured at an unlisted temperature: a = 9.699 Å, b = 9.703 Å, c = 10.404 Å, α = 67.07°, β = 80.77° and γ = 67.85° (Journal of the American Chemical Society, 2008; COD 4108378). The relaxed volume is 6.9% smaller. In the measured cell, the relaxed fractional coordinates put the farthest atom 0.47 Å from its measured place."], "notes_on_the_results": {"notes": ["DFT reaches this structure both by itself and after a learned potential has taken the relaxation's first steps. No distortion of lower symmetry was looked for, except any that an order of spins or orbitals brings, so the crystal may be unstable against one.", "The crystal's relaxation moved far from the starting structure.", "Its volume ends 7% smaller than in the measured structure from which it began. The calculation leaves out thermal and zero-point expansion.", "The strongest bonds, judged by their lengths, form separate C₃₂H₂₀B₂P₂F₂₀ groups, and the shortest contact between those is H–F at 2.27 Å. Between atoms other than H it is F–F at 2.75 Å.", "The formation energy is relative to graphite, H₂ molecules, α-rhombohedral B, black P (measured enthalpies usually start from red P or else from white P, which lies higher) and F₂ molecules.", "No moments survive from a start with parallel spins.", "The band gap is indirect, from the zone-boundary point k = (0.5, 0.5, 0) to Γ. The least direct gap lies at Γ. Here k is in the reciprocal axes of the conventional cell."]}, "run_times": {"relaxation_and_ground_state": ["The learned potential PET-MAD, first guess at the structure, which DFT may not use (76 atoms): 69 s on 4 vCPUs (AMD EPYC).", "r²SCAN+rVV10 single point, 2 runs (76 atoms, 12 k-points, spin-polarised): 18 to 27 s each on 16 vCPUs (Intel Xeon).", "r²SCAN+rVV10 relaxation, 5 runs (76 atoms): from 15 s (18 k-points, 2 steps) to 78 s (12 k-points, 12 steps) on 16 vCPUs (Intel Xeon), summing to 3.0 min.", "r²SCAN+rVV10 single point with band energies, 2 runs (76 atoms, 18 k-points): 31 s (bands at 29 k-points) and 55 s (bands at 69 k-points) on 16 vCPUs (Intel Xeon).", "Together these used 88 vCPU-minutes."]}}